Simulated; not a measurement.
{"formula": "La2IrPd3Sb4", "space_group": "P-4m2", "property": "relaxed structure and formation energy", "method": {"name": "r²SCAN", "program": "dft", "known_error": "On compounds other than oxides and halides in our tests, it missed measured formation enthalpies by 0.06 eV per atom and volumes by 1.6% on average. Its competing phases and elements may have used any of our builds. Put on one zero, their energies agreed within 0.13 meV per atom in nine of ten, but about one magnetic run in fifty ended in another state."}, "notes": ["A learned potential took the relaxation's first steps, and DFT finished it. No distortion of lower symmetry was looked for, except any that an order of spins or orbitals brings, so the crystal may be unstable against one.", "The values with spin–orbit coupling rest on a further run, with no atom moved. All the others leave it out.", "The hull is built from a list of measured and predicted phases of these elements, in the same method. Most of those were relaxed by a learned potential and then loosely by DFT, which in a few left the potential's cell as it was.", "In our tests the cohesive energies of 22 transition metals missed by 0.4 eV per atom on average, and a compound carries its elements' errors in proportion.", "The states at the Fermi level are averaged over about 0.1 eV.", "A label such as Pd1 counts that element's sites, in the structure's order.", "Our list of phases has no other structure of this formula, so none was compared."], "structure": {"cell": {"a": 4.651, "c": 10.513}, "sites": [["La", "2g", 0, 0.5, 0.2379], ["Ir", "1a", 0, 0, 0], ["Pd", "1b", 0.5, 0.5, 0], ["Pd", "2g", 0, 0.5, 0.6276], ["Sb", "1c", 0.5, 0.5, 0.5], ["Sb", "1d", 0, 0, 0.5], ["Sb", "2g", 0, 0.5, 0.875]], "relaxed_in": "r²SCAN", "before_relaxation": {"source": "a calculated one from the Alexandria database", "space_group": "P-4m2", "cell": {"a": 4.679, "c": 10.544}, "sites": [["La", "2g", 0, 0.5, 0.2374], ["Ir", "1a", 0, 0, 0], ["Pd", "1b", 0.5, 0.5, 0], ["Pd", "2g", 0, 0.5, 0.6274], ["Sb", "1c", 0.5, 0.5, 0.5], ["Sb", "1d", 0, 0, 0.5], ["Sb", "2g", 0, 0.5, 0.8746]]}}, "values": {"formation_energy_eV_per_atom": -0.866, "energy_above_hull_meV_per_atom": 67, "cohesive_energy_eV_per_atom": 4.61, "band_gap_eV": 0.0, "states_at_fermi_level_per_eV_per_atom": 0.44, "unenhanced_sommerfeld_coefficient_mJ_per_K2_per_mol_of_atoms": 1.04, "density_g_per_cm3": 9.32, "volume_Å3_per_atom": 22.74, "magnetic_order": "none", "formation_energy_with_spin_orbit_eV_per_atom": -0.857, "band_gap_with_spin_orbit_eV": 0.0, "states_at_fermi_level_with_spin_orbit_per_eV_per_atom": 0.46, "dimensions_of_bonding": 3, "is_polar": false, "nearest_neighbours_Å": {"Pd–Sb": 2.6, "Ir–Sb": 2.67, "La–Ir": 3.42}, "neighbours": {"La": "2 Ir at 3.42 Å, 6 Pd (2 at 3.42 and 4 at 3.58 Å) and 8 Sb (4 at 3.50 and 4 at 3.61 Å) [1 more Sb at 3.82 Å]", "Ir": "4 Sb at 2.67 Å, 4 Pd at 3.29 Å and 4 La at 3.42 Å", "Pd1": "4 Sb at 2.67 Å, 4 Ir at 3.29 Å and 4 La at 3.42 Å", "Pd2": "5 Sb (1 at 2.60 and 4 at 2.68 Å) and 4 La at 3.58 Å", "Sb1 and Sb2": "4 Pd at 2.68 Å, 4 Sb at 3.29 Å and 4 La at 3.61 Å [distorted cuboctahedron]", "Sb3": "3 Pd (1 at 2.60 and 2 at 2.67 Å), 2 Ir at 2.67 Å and 4 La at 3.50 Å [1 more La at 3.82 Å]"}, "lowest_mixture_of_other_formulas": [{"formula": "LaPdSb", "space_group": "P6_3/mmc", "share_of_atoms": 0.45, "formation_energy_eV_per_atom": -1.268, "structure_is_from": "the Materials Project"}, {"formula": "LaPd3Sb2", "space_group": "C2/m", "share_of_atoms": 0.3, "formation_energy_eV_per_atom": -0.881, "structure_is_from": "Alexandria"}, {"formula": "IrSb2", "space_group": "P2_1/c", "share_of_atoms": 0.225, "formation_energy_eV_per_atom": -0.434, "structure_is_from": "the Materials Project"}, {"formula": "Ir", "share_of_atoms": 0.025}], "energy_above_that_mixture_meV_per_atom": 67}, "notes_on_the_results": {"notes": ["The formation energy is relative to double hcp La, fcc Ir, fcc Pd (ferromagnetic in r²SCAN, unlike the real metal; the moments lower that metal by about 10 meV per Pd atom) and rhombohedral Sb.", "No lower state came from starting with parallel or opposed spins."]}, "run_times": {"relaxation_and_ground_state": ["The learned potential PET-MAD, first guess at the structure, which DFT may not use (10 atoms): 14 s on 4 vCPUs (AMD EPYC).", "r²SCAN single point, 8 runs: from 14 s (10 atoms, 144 k-points, light settings) to 55 s (20 atoms, 72 k-points, spin-polarised, light settings) on 4 vCPUs (AMD EPYC), summing to 4.0 min.", "r²SCAN single point (20 atoms, 72 k-points, spin-polarised, light settings): 32 s on 16 vCPUs (AMD EPYC).", "r²SCAN relaxation (10 atoms, 192 k-points, 5 steps): 15 s on 16 vCPUs (AMD EPYC).", "r²SCAN single point with band energies (10 atoms, 196 k-points, bands at 121 k-points): 17 s on 16 vCPUs (AMD EPYC).", "r²SCAN single point with density of states (10 atoms, 147 k-points, 1,176-point k-mesh for the density of states): 17 s on 16 vCPUs (AMD EPYC).", "r²SCAN+SOC single point with density of states (10 atoms, 147 k-points, 1,176-point k-mesh for the density of states): 47 s on 16 vCPUs (AMD EPYC).", "Together these used 51 vCPU-minutes."]}}